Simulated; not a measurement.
{"formula": "RbK2BiSe3", "space_group": "P2_13", "property": "spin–orbit splittings at the band edges", "method": {"name": "r²SCAN with spin–orbit coupling", "program": "dft", "known_error": "In our tests on 11 semiconductors with no atom heavier than tellurium, r²SCAN's split-off energies were typically 5% under the measured ones (in Carrier and Wei, arXiv:cond-mat/0403409), while its gaps are usually too narrow, and its spin splittings have had only one test against measurement (Sakano et al., arXiv:1205.3005)."}, "notes": ["The bands, and so the gap, were made self-consistent with spin–orbit coupling, with no atom moved.", "Coordinates of k are in the reciprocal axes of the conventional cell.", "The remaining notes are on the crystal's structure and ground state.", "Without spin–orbit coupling, the gap in r²SCAN+rVV10 of a compound of Pb, Bi or Po can be far wider than the real one, as it is in PbTe and Bi₂Te₃.", "With spin–orbit coupling a gap in r²SCAN+rVV10 is usually too narrow, so it needn't be nearer the real one than the gap without."], "caution": "The crystal's structure or ground state is in some doubt; see the notes after the results.", "structure": {"cell": {"a": 9.823}, "sites": [["Rb", "4a", 0.0712, 0.0712, 0.0712], ["K", "4a", 0.3144, 0.3144, 0.3144], ["K", "4a", 0.8207, 0.8207, 0.8207], ["Bi", "4a", 0.5348, 0.5348, 0.5348], ["Se", "12b", 0.0021, 0.2253, 0.3935]], "relaxed_in": "r²SCAN+rVV10", "starting_structure": "a calculated one from the Materials Project"}, "values": {"r²SCAN_gap_without_the_coupling_eV": 2.53, "r²SCAN_gap_with_the_coupling_eV": 2.15, "valence_top_at": "near k = (0.25, 0, 0)", "conduction_bottom_at": "X", "valence_spin_splitting_meV": 13, "conduction_spin_splitting_meV": 0, "conduction_spin_splitting_coefficient_α_eV_Å": 0.06}, "ground_state": {"method": "r²SCAN+rVV10", "program": "dft", "energy_above_hull_meV_per_atom": 0, "magnetic_order": "none"}, "notes_on_the_results": {"notes": ["Without the coupling, neither edge is a threefold level that lies clear of the other bands, so no split-off energy is given.", "Spins at the valence edge: the band's two branches lie 13 meV apart. The edge lies 0.160 Å⁻¹ from Γ, where time reversal makes them meet, and 12 meV higher than the band there. At Γ the level is fourfold, or nearly, so no one linear coefficient describes it.", "Spins at the conduction edge: the band's two branches lie within 1 meV of each other. Near X they part by 2αk, with a linear coefficient α of 0.06 eV Å along [1 0 0] and next to nothing across it. The spins keep mostly to one axis, along [1 0 0]. Their component along it makes up 100% of their squared length, with each direction of k weighted by its splitting squared. The points that are equivalent to it, or nearly, have other axes, and over them all the share is 33%. Rashba's pattern makes up 0% of the spins' squared length, with the same weights.", "The remaining notes are on the crystal's structure and ground state.", "The ground state's band edges weren't searched for again with spin–orbit coupling, so its gap with that may be too wide."]}, "run_times": {"this_property": ["r²SCAN single point, 2 runs (28 atoms): 24 s (3×3×3 k-mesh) and 51 s (54 k-points) on 4 vCPUs (AMD EPYC).", "r²SCAN single point with band energies, 3 runs (28 atoms, 3×3×3 k-mesh): from 21 s (bands at 13 k-points) to 29 s (bands at 19 k-points) on 16 vCPUs (AMD EPYC), summing to 77 s.", "r²SCAN+SOC single point with band energies (28 atoms, 3×3×3 k-mesh, with a search for the band edges over many further k-points): 4.0 min on 16 vCPUs (AMD EPYC).", "Together these used 89 vCPU-minutes."]}}